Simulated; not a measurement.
{"formula": "Rb2SrCdBi2", "space_group": "Pmc2_1", "property": "Bader charges", "method": {"name": "r²SCAN+rVV10, with Bader's analysis of the density", "program": "our DFT code", "known_error": "In our tests on over 100 crystals, our DFT code's and VASP's mean charges of an element differed by 0.01 e in the median, and by about 0.3 e at most, in perchlorates, where our DFT code's match a calculation with all the electrons."}, "notes": ["Sites are numbered by element in the order of the structure's list, and are given only where an element's atoms differ by 0.05 e or more.", "A Bader charge is not an oxidation state: in a salt it's usually smaller, and in an alloy it also counts how the atoms share the space.", "Our own script averages the atoms' charges, and gives any maximum of the density on a bond between two like atoms of a non-metal or metalloid to those atoms.", "The values leave out spin–orbit coupling.", "The remaining notes are on the crystal's structure and ground state.", "Without spin–orbit coupling, the gap in r²SCAN+rVV10 of a compound of Pb, Bi or Po can be far wider than the real one, as it is in PbTe and Bi₂Te₃.", "With spin–orbit coupling a gap in r²SCAN+rVV10 is usually too narrow, so it needn't be nearer the real one than the gap without."], "structure": {"cell": {"a": 5.108, "b": 10.323, "c": 8.351}, "sites": [["Rb", "2a", 0, 0.1609, 0], ["Rb", "2b", 0.5, 0.0746, 0.3082], ["Sr", "2a", 0, 0.4609, 0.3355], ["Cd", "2b", 0.5, 0.3288, 0.6822], ["Bi", "2a", 0, 0.1947, 0.5795], ["Bi", "2b", 0.5, 0.3934, 0.0521]], "relaxed_in": "r²SCAN+rVV10", "starting_structure": "a calculated one, made by putting other elements into a structure from the Materials Project or the Crystallography Open Database and relaxing it with the learned potential PET-OMat"}, "values": {"mean_charges_e": {"Rb": 0.68, "Sr": 1.39, "Cd": 0.06, "Bi": -1.41}, "charges_of_unlike_sites_e": {"Bi1": -1.35, "Bi2": -1.47}, "mean_basin_volumes_Å3": {"Rb": 30.3, "Sr": 22.4, "Cd": 28.9, "Bi": 54.1}}, "ground_state": {"method": "r²SCAN+rVV10", "program": "our DFT code", "energy_above_hull_meV_per_atom": 0, "magnetic_order": "none"}, "run_times": {"this_property": ["Our DFT code, r²SCAN+rVV10 single point with Bader charges (12 atoms, 96 k-points): 79 s on 4 vCPUs (Intel Xeon)."]}}